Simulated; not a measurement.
{"material": "amorphous Ca₀.₆Sr₀.₄O₁ on GaN", "family": "amorphous insulators on GaN and silicon carbide", "design": {"channel": "GaN", "host": "Ca", "guest": "Sr", "share": 0.4, "nitrogen": 0}, "what": "one periodic stack of partly crystallised Ca₀.₆Sr₀.₄O₁ and GaN(0001), with two interfaces", "formula": "Ca33Ga120Sr22H18N120O64", "method": "Quenched from the melt with the learned potential PET-MAD, and partly relaxed in r²SCAN with the channel's inner planes held. The barriers use this stack's line-up, HSE06 edges for the channel, and dielectric-dependent PBE0 edges for the vibrating glass. The channel is two mirrored halves, whose backs are capped with hydrogen and face each other across a gap.", "check_against_measurements": {"summary": "Barriers for holes were compared with 18 photoemission values from three groups, mostly of simple oxides on GaN. A change of insulator within one group's values was 0.63 eV off, against 1.03 eV for predicting no change, but among the metal oxides alone it was hardly better than predicting no change. Barriers for electrons failed the same check (1.6 eV off, no better than no change), and oxynitrides, the interface's own dipole and the other properties are unchecked.", "properties": {"barrier for holes": {"bar": "missed, with an error in a change of 0.63 eV, where 0.5 was allowed and predicting no change gives 1.03", "least_change_taken_as_resolved": "0.65 eV"}}, "failed": {"barrier for electrons": "an error in a change of 1.63 eV, against a bar of 0.50 and 1.60 for predicting no change"}}, "known_limit": "Against 12 measured cases on GaN and SiC, ten of this method's conduction edges were within about 0.8 eV, as often high as low. MgO's was about 3 eV too low, and that of an oxide of Al and Ti 1.5 eV too high. So a change in the barrier for electrons between insulators was no better than predicting none.", "caveats": ["By our own rule, a cell is partly crystallised if its cations' strongest Bragg peak is over half a perfect crystal's. Glassy ones have 0.15 to 0.4 of it, and some lie between.", "The hybrid's gaps of these glasses can miss those of real films by about 2 eV either way. Silica's is 9.9 eV against a measured 8.9 (Afanas'ev and Stesmans, 2000), and MgO's barriers on GaN are 2.3 eV for holes and 0.1 for electrons, against a measured 1.2 and 2.8 (Supardan and colleagues, 2019)."], "caution": "Some of these results are doubtful; see the notes after them.", "quench_ps": 13.8, "partly_crystallised": true, "strongest_bragg_peak_of_the_cations": 0.634, "barriers_ev": {"electrons": 0.837, "holes": 0.557}, "r2scan_gap_at_one_k_point_ev": 1.751, "largest_force_left_ev_angstrom": 0.155, "structure_from_learned_potential": {"lattice_angstrom": [[9.567, 5.524, 0.0], [-9.567, 5.524, 0.0], [0.0, 0.0, 51.773]], "sites_fractional": [["Ga", 0.0109, 0.4921, 0.5436], ["Ga", 0.1573, 0.8176, 0.5443], ["Ga", 0.0069, 0.0068, 0.5447], ["Ga", 0.1729, 0.3297, 0.5347], ["Ga", 0.3383, 0.6689, 0.5433], ["Ga", 0.3437, 0.1567, 0.5446], ["Ga", 0.4941, 0.4885, 0.5434], ["Ga", 0.6717, 0.8226, 0.5432], ["Ga", 0.4956, 0.9913, 0.5344], ["Ga", 0.668, 0.3341, 0.5438], ["Ga", 0.8329, 0.6669, 0.5342], ["Ga", 0.8284, 0.1534, 0.5436], ["N", 0.1683, 0.6605, 0.5295], ["N", 0.3243, 0.9842, 0.5289], ["N", 0.1788, 0.1641, 0.5297], ["N", 0.3351, 0.5017, 0.5288], ["N", 0.5087, 0.8305, 0.5289], ["N", 0.5014, 0.3262, 0.5297], ["N", 0.6596, 0.6525, 0.528], ["N", 0.8358, 0.9936, 0.53], ["N", 0.6656, 0.1639, 0.5304], ["N", 0.841, 0.4989, 0.5309], ["N", 0.0009, 0.8368, 0.5298], ["N", 0.9979, 0.3203, 0.5296], ["Ga", 0.1672, 0.6665, 0.4923], ["Ga", 0.3301, 0.9984, 0.4912], ["Ga", 0.1681, 0.164, 0.4915], ["Ga", 0.3355, 0.5024, 0.4911], ["Ga", 0.5011, 0.8309, 0.4911], ["Ga", 0.4998, 0.3324, 0.4925], ["Ga", 0.6638, 0.665, 0.4908], ["Ga", 0.8338, 0.9989, 0.4926], ["Ga", 0.6684, 0.1682, 0.4916], ["Ga", 0.8343, 0.4978, 0.4917], ["Ga", 0.0026, 0.8364, 0.4916], ["Ga", 0.9983, 0.3319, 0.4914], ["N", 0.0, 0.5, 0.4794], ["N", 0.1667, 0.8333, 0.4794], ["N", 0.0, 0.0, 0.4794], ["N", 0.1667, 0.3333, 0.4794], ["N", 0.3333, 0.6667, 0.4794], ["N", 0.3333, 0.1667, 0.4794], ["N", 0.5, 0.5, 0.4794], ["N", 0.6667, 0.8333, 0.4794], ["N", 0.5, 0.0, 0.4794], ["N", 0.6667, 0.3333, 0.4794], ["N", 0.8333, 0.6667, 0.4794], ["N", 0.8333, 0.1667, 0.4794], ["Ga", 0.0, 0.5, 0.4416], ["Ga", 0.1667, 0.8333, 0.4416], ["Ga", 0.0, 0.0, 0.4416], ["Ga", 0.1667, 0.3333, 0.4416], ["Ga", 0.3333, 0.6667, 0.4416], ["Ga", 0.3333, 0.1667, 0.4416], ["Ga", 0.5, 0.5, 0.4416], ["Ga", 0.6667, 0.8333, 0.4416], ["Ga", 0.5, 0.0, 0.4416], ["Ga", 0.6667, 0.3333, 0.4416], ["Ga", 0.8333, 0.6667, 0.4416], ["Ga", 0.8333, 0.1667, 0.4416], ["N", 0.1667, 0.6667, 0.4292], ["N", 0.3333, 1.0, 0.4292], ["N", 0.1667, 0.1667, 0.4292], ["N", 0.3333, 0.5, 0.4292], ["N", 0.5, 0.8333, 0.4292], ["N", 0.5, 0.3333, 0.4292], ["N", 0.6667, 0.6667, 0.4292], ["N", 0.8333, 1.0, 0.4292], ["N", 0.6667, 0.1667, 0.4292], ["N", 0.8333, 0.5, 0.4292], ["N", 0.0, 0.8333, 0.4292], ["N", 1.0, 0.3333, 0.4292], ["Ga", 0.1667, 0.6667, 0.3914], ["Ga", 0.3333, 1.0, 0.3914], ["Ga", 0.1667, 0.1667, 0.3914], ["Ga", 0.3333, 0.5, 0.3914], ["Ga", 0.5, 0.8333, 0.3914], ["Ga", 0.5, 0.3333, 0.3914], ["Ga", 0.6667, 0.6667, 0.3914], ["Ga", 0.8333, 1.0, 0.3914], ["Ga", 0.6667, 0.1667, 0.3914], ["Ga", 0.8333, 0.5, 0.3914], ["Ga", 0.0, 0.8333, 0.3914], ["Ga", 1.0, 0.3333, 0.3914], ["N", 0.0, 0.5, 0.3791], ["N", 0.1667, 0.8333, 0.3791], ["N", 0.0, 0.0, 0.3791], ["N", 0.1667, 0.3333, 0.3791], ["N", 0.3333, 0.6667, 0.3791], ["N", 0.3333, 0.1667, 0.3791], ["N", 0.5, 0.5, 0.3791], ["N", 0.6667, 0.8333, 0.3791], ["N", 0.5, 0.0, 0.3791], ["N", 0.6667, 0.3333, 0.3791], ["N", 0.8333, 0.6667, 0.3791], ["N", 0.8333, 0.1667, 0.3791], ["Ga", 0.0, 0.5, 0.3413], ["Ga", 0.1667, 0.8333, 0.3413], ["Ga", 0.0, 0.0, 0.3413], ["Ga", 0.1667, 0.3333, 0.3413], ["Ga", 0.3333, 0.6667, 0.3413], ["Ga", 0.3333, 0.1667, 0.3413], ["Ga", 0.5, 0.5, 0.3413], ["Ga", 0.6667, 0.8333, 0.3413], ["Ga", 0.5, 0.0, 0.3413], ["Ga", 0.6667, 0.3333, 0.3413], ["Ga", 0.8333, 0.6667, 0.3413], ["Ga", 0.8333, 0.1667, 0.3413], ["N", 0.1667, 0.6667, 0.3289], ["N", 0.3333, 1.0, 0.3289], ["N", 0.1667, 0.1667, 0.3289], ["N", 0.3333, 0.5, 0.3289], ["N", 0.5, 0.8333, 0.3289], ["N", 0.5, 0.3333, 0.3289], ["N", 0.6667, 0.6667, 0.3289], ["N", 0.8333, 1.0, 0.3289], ["N", 0.6667, 0.1667, 0.3289], ["N", 0.8333, 0.5, 0.3289], ["N", 0.0, 0.8333, 0.3289], ["N", 1.0, 0.3333, 0.3289], ["H", 0.3333, 1.0, 0.3092], ["H", 0.1667, 0.1667, 0.3092], ["H", 0.3333, 0.5, 0.3092], ["H", 0.5, 0.8333, 0.3092], ["H", 0.6667, 0.6667, 0.3092], ["H", 0.6667, 0.1667, 0.3092], ["H", 0.8333, 0.5, 0.3092], ["H", 0.0, 0.8333, 0.3092], ["H", 1.0, 0.3333, 0.3092], ["Ga", 0.99, 0.4882, 0.9995], ["Ga", 0.168, 0.8425, 0.9976], ["Ga", 0.9927, 0.0089, 0.0037], ["Ga", 0.1535, 0.3126, 0.0033], ["Ga", 0.3146, 0.6533, 0.9976], ["Ga", 0.3321, 0.1665, 0.9959], ["Ga", 0.5022, 0.5072, 0.9979], ["Ga", 0.6732, 0.831, 0.9981], ["Ga", 0.5051, 0.9873, 0.9944], ["Ga", 0.6662, 0.3294, 0.0065], ["Ga", 0.8365, 0.6613, 0.9981], ["Ga", 0.8529, 0.1696, 0.001], ["N", 0.1553, 0.6657, 0.011], ["N", 0.3445, 0.0046, 0.0094], ["N", 0.1722, 0.1589, 0.0144], ["N", 0.3249, 0.4892, 0.0107], ["N", 0.4941, 0.8177, 0.0102], ["N", 0.4988, 0.3338, 0.0104], ["N", 0.6711, 0.6642, 0.012], ["N", 0.824, 0.9965, 0.0149], ["N", 0.6727, 0.1623, 0.0096], ["N", 0.8313, 0.4959, 0.0139], ["N", 0.9969, 0.8374, 0.0111], ["N", 0.0029, 0.3365, 0.0152], ["Ga", 0.1655, 0.667, 0.0491], ["Ga", 0.3355, 0.0009, 0.0481], ["Ga", 0.1683, 0.1656, 0.0513], ["Ga", 0.3329, 0.5, 0.0493], ["Ga", 0.4993, 0.8308, 0.0484], ["Ga", 0.4973, 0.3335, 0.0498], ["Ga", 0.668, 0.667, 0.0493], ["Ga", 0.8313, 0.9987, 0.0515], ["Ga", 0.6667, 0.163, 0.0498], ["Ga", 0.835, 0.5016, 0.0511], ["Ga", 0.9999, 0.8331, 0.0494], ["Ga", 0.0001, 0.3344, 0.0517], ["N", 0.0, 0.5, 0.0625], ["N", 0.1667, 0.8333, 0.0625], ["N", 0.0, 0.0, 0.0625], ["N", 0.1667, 0.3333, 0.0625], ["N", 0.3333, 0.6667, 0.0625], ["N", 0.3333, 0.1667, 0.0625], ["N", 0.5, 0.5, 0.0625], ["N", 0.6667, 0.8333, 0.0625], ["N", 0.5, 0.0, 0.0625], ["N", 0.6667, 0.3333, 0.0625], ["N", 0.8333, 0.6667, 0.0625], ["N", 0.8333, 0.1667, 0.0625], ["Ga", 0.0, 0.5, 0.1003], ["Ga", 0.1667, 0.8333, 0.1003], ["Ga", 0.0, 0.0, 0.1003], ["Ga", 0.1667, 0.3333, 0.1003], ["Ga", 0.3333, 0.6667, 0.1003], ["Ga", 0.3333, 0.1667, 0.1003], ["Ga", 0.5, 0.5, 0.1003], ["Ga", 0.6667, 0.8333, 0.1003], ["Ga", 0.5, 0.0, 0.1003], ["Ga", 0.6667, 0.3333, 0.1003], ["Ga", 0.8333, 0.6667, 0.1003], ["Ga", 0.8333, 0.1667, 0.1003], ["N", 0.1667, 0.6667, 0.1127], ["N", 0.3333, 1.0, 0.1127], ["N", 0.1667, 0.1667, 0.1127], ["N", 0.3333, 0.5, 0.1127], ["N", 0.5, 0.8333, 0.1127], ["N", 0.5, 0.3333, 0.1127], ["N", 0.6667, 0.6667, 0.1127], ["N", 0.8333, 1.0, 0.1127], ["N", 0.6667, 0.1667, 0.1127], ["N", 0.8333, 0.5, 0.1127], ["N", 0.0, 0.8333, 0.1127], ["N", 1.0, 0.3333, 0.1127], ["Ga", 0.1667, 0.6667, 0.1505], ["Ga", 0.3333, 1.0, 0.1505], ["Ga", 0.1667, 0.1667, 0.1505], ["Ga", 0.3333, 0.5, 0.1505], ["Ga", 0.5, 0.8333, 0.1505], ["Ga", 0.5, 0.3333, 0.1505], ["Ga", 0.6667, 0.6667, 0.1505], ["Ga", 0.8333, 1.0, 0.1505], ["Ga", 0.6667, 0.1667, 0.1505], ["Ga", 0.8333, 0.5, 0.1505], ["Ga", 0.0, 0.8333, 0.1505], ["Ga", 1.0, 0.3333, 0.1505], ["N", 0.0, 0.5, 0.1629], ["N", 0.1667, 0.8333, 0.1629], ["N", 0.0, 0.0, 0.1629], ["N", 0.1667, 0.3333, 0.1629], ["N", 0.3333, 0.6667, 0.1629], ["N", 0.3333, 0.1667, 0.1629], ["N", 0.5, 0.5, 0.1629], ["N", 0.6667, 0.8333, 0.1629], ["N", 0.5, 0.0, 0.1629], ["N", 0.6667, 0.3333, 0.1629], ["N", 0.8333, 0.6667, 0.1629], ["N", 0.8333, 0.1667, 0.1629], ["Ga", 0.0, 0.5, 0.2007], ["Ga", 0.1667, 0.8333, 0.2007], ["Ga", 0.0, 0.0, 0.2007], ["Ga", 0.1667, 0.3333, 0.2007], ["Ga", 0.3333, 0.6667, 0.2007], ["Ga", 0.3333, 0.1667, 0.2007], ["Ga", 0.5, 0.5, 0.2007], ["Ga", 0.6667, 0.8333, 0.2007], ["Ga", 0.5, 0.0, 0.2007], ["Ga", 0.6667, 0.3333, 0.2007], ["Ga", 0.8333, 0.6667, 0.2007], ["Ga", 0.8333, 0.1667, 0.2007], ["N", 0.1667, 0.6667, 0.213], ["N", 0.3333, 1.0, 0.213], ["N", 0.1667, 0.1667, 0.213], ["N", 0.3333, 0.5, 0.213], ["N", 0.5, 0.8333, 0.213], ["N", 0.5, 0.3333, 0.213], ["N", 0.6667, 0.6667, 0.213], ["N", 0.8333, 1.0, 0.213], ["N", 0.6667, 0.1667, 0.213], ["N", 0.8333, 0.5, 0.213], ["N", 0.0, 0.8333, 0.213], ["N", 1.0, 0.3333, 0.213], ["H", 0.3333, 1.0, 0.2327], ["H", 0.1667, 0.1667, 0.2327], ["H", 0.3333, 0.5, 0.2327], ["H", 0.5, 0.8333, 0.2327], ["H", 0.6667, 0.6667, 0.2327], ["H", 0.6667, 0.1667, 0.2327], ["H", 0.8333, 0.5, 0.2327], ["H", 0.0, 0.8333, 0.2327], ["H", 1.0, 0.3333, 0.2327], ["Sr", 0.5702, 0.9467, 0.8789], ["O", 0.9836, 0.8193, 0.907], ["O", 0.29, 0.5287, 0.6296], ["Ca", 0.0722, 0.0681, 0.6562], ["Ca", 0.0717, 0.6549, 0.9479], ["Ca", 0.7264, 0.0831, 0.7864], ["O", 0.5425, 0.9243, 0.8082], ["O", 0.2846, 0.1646, 0.6337], ["Ca", 0.3894, 0.7395, 0.654], ["O", 0.9667, 0.5313, 0.631], ["O", 0.9129, 0.3144, 0.7877], ["O", 0.2521, 0.2189, 0.7502], ["Ca", 0.5333, 0.0568, 0.7241], ["Ca", 0.8173, 0.4461, 0.7738], ["O", 0.8382, 0.2978, 0.6806], ["O", 0.8121, 0.8645, 0.693], ["O", 0.6181, 0.1708, 0.6334], ["Ca", 0.3321, 0.8453, 0.8282], ["Sr", 0.5549, 0.2515, 0.8835], ["O", 0.3051, 0.2048, 0.9621], ["O", 0.2118, 0.9458, 0.8021], ["Sr", 0.0806, 0.0128, 0.9438], ["O", 0.1119, 0.7127, 0.8566], ["O", 0.9506, 0.6173, 0.7419], ["Ca", 0.2542, 0.7965, 0.7067], ["O", 0.6328, 0.9654, 0.7499], ["O", 0.0858, 0.0241, 0.8538], ["Ca", 0.4699, 0.7144, 0.9438], ["Ca", 0.0045, 0.1634, 0.835], ["Ca", 0.056, 0.7362, 0.6537], ["O", 0.1024, 0.7762, 0.5778], ["Sr", 0.5397, 0.5919, 0.8802], ["O", 0.2707, 0.8345, 0.6343], ["Sr", 0.2082, 0.5782, 0.8807], ["O", 0.0037, 0.1675, 0.9776], ["O", 0.8611, 0.6174, 0.9649], ["Ca", 0.4802, 0.3127, 0.6023], ["Ca", 0.7476, 0.3945, 0.6501], ["Ca", 0.9856, 0.8499, 0.8215], ["O", 0.8086, 0.1335, 0.5786], ["Sr", 0.7394, 0.7108, 0.6548], ["O", 0.9922, 0.4923, 0.9108], ["Ca", 0.4597, 0.7642, 0.775], ["Sr", 0.4475, 0.4361, 0.7681], ["Ca", 0.7463, 0.0221, 0.938], ["O", 0.5183, 0.2221, 0.7016], ["O", 0.7004, 0.184, 0.9081], ["O", 0.9704, 0.1231, 0.9167], ["O", 0.7763, 0.7253, 0.8521], ["Sr", 0.279, 0.1511, 0.7086], ["O", 0.8473, 0.6001, 0.6803], ["O", 0.3956, 0.025, 0.8644], ["Sr", 0.3198, 0.1726, 0.8328], ["Sr", 0.1156, 0.3747, 0.9424], ["Sr", 0.8743, 0.5671, 0.5937], ["O", 0.5757, 0.3085, 0.7746], ["O", 0.3682, 0.708, 0.5769], ["Ca", 0.1721, 0.9124, 0.8773], ["O", 0.4292, 0.7046, 0.8557], ["O", 0.5203, 0.5547, 0.9636], ["O", 0.6445, 0.4564, 0.913], ["Sr", 0.7762, 0.4155, 0.7096], ["Sr", 0.0611, 0.1928, 0.7761], ["Sr", 0.8924, 0.6124, 0.8806], ["O", 0.5243, 0.3911, 0.8515], ["Ca", 0.3253, 0.5252, 0.8226], ["Sr", 0.7326, 0.067, 0.6608], ["Ca", 0.131, 0.7538, 0.7724], ["Ca", 0.1925, 0.652, 0.6035], ["O", 0.2329, 0.2987, 0.8082], ["O", 0.7523, 0.8623, 0.9656], ["O", 0.2099, 0.2899, 0.6829], ["O", 0.4833, 0.911, 0.69], ["O", 0.6119, 0.8192, 0.6359], ["Ca", 0.3531, 0.0993, 0.7709], ["Ca", 0.1755, 0.9757, 0.6029], ["Sr", 0.2246, 0.4514, 0.7162], ["O", 0.5511, 0.9655, 0.9618], ["O", 0.0845, 0.3963, 0.8499], ["O", 0.2614, 0.62, 0.9629], ["Ca", 0.6112, 0.1252, 0.5931], ["O", 0.4456, 0.4518, 0.5768], ["O", 0.4256, 0.6052, 0.7404], ["O", 0.1507, 0.9101, 0.6883], ["O", 0.9703, 0.86, 0.6317], ["O", 0.3794, 0.1146, 0.5771], ["O", 0.5377, 0.624, 0.8021], ["O", 0.9588, 0.1635, 0.6346], ["O", 0.1612, 0.8668, 0.9631], ["Ca", 0.0239, 0.2701, 0.596], ["O", 0.3417, 0.501, 0.9137], ["O", 0.7967, 0.0424, 0.8587], ["O", 0.5912, 0.4756, 0.6346], ["O", 0.9491, 0.4174, 0.9662], ["O", 0.6882, 0.776, 0.5756], ["Ca", 0.6732, 0.8437, 0.8272], ["Sr", 0.4058, 0.059, 0.6577], ["Ca", 0.8817, 0.9293, 0.8835], ["Ca", 0.4945, 0.6429, 0.6013], ["Ca", 0.6706, 0.5445, 0.8221], ["Sr", 0.6057, 0.8075, 0.7161], ["O", 0.8944, 0.6057, 0.8055], ["Ca", 0.3595, 0.3843, 0.649], ["Sr", 0.9161, 0.2532, 0.8866], ["O", 0.8878, 0.9991, 0.8034], ["Sr", 0.831, 0.9446, 0.6056], ["Sr", 0.751, 0.6939, 0.9368], ["O", 0.6464, 0.8211, 0.9093], ["O", 0.2377, 0.655, 0.7984], ["O", 0.0254, 0.4669, 0.5778], ["Ca", 0.4355, 0.3872, 0.936], ["Ca", 0.9382, 0.7743, 0.7091], ["O", 0.313, 0.9199, 0.7448], ["Ca", 0.7859, 0.3808, 0.9351], ["Ca", 0.03, 0.5093, 0.819], ["O", 0.677, 0.3447, 0.5789], ["O", 0.2201, 0.6063, 0.6864], ["Sr", 0.0622, 0.405, 0.658], ["O", 0.0441, 0.0608, 0.5784]]}, "structure_after_r2scan": {"lattice_angstrom": [[9.567, 5.524, 0.0], [-9.567, 5.524, 0.0], [0.0, 0.0, 51.773]], "sites_fractional": [["Ga", 0.0085, 0.497, 0.5439], ["Ga", 0.1563, 0.8231, 0.5447], ["Ga", 0.0043, 0.0107, 0.545], ["Ga", 0.1716, 0.3315, 0.5359], ["Ga", 0.3357, 0.6721, 0.5437], ["Ga", 0.3419, 0.1606, 0.5449], ["Ga", 0.4916, 0.4923, 0.544], ["Ga", 0.6697, 0.8258, 0.5438], ["Ga", 0.4945, 0.9933, 0.5353], ["Ga", 0.6656, 0.3383, 0.5439], ["Ga", 0.8321, 0.6702, 0.5345], ["Ga", 0.8256, 0.157, 0.544], ["N", 0.1665, 0.665, 0.5298], ["N", 0.3245, 0.9885, 0.5294], ["N", 0.177, 0.1664, 0.5298], ["N", 0.3325, 0.5043, 0.5292], ["N", 0.5069, 0.8327, 0.5291], ["N", 0.4989, 0.3303, 0.5299], ["N", 0.6586, 0.6561, 0.5285], ["N", 0.8332, 0.9971, 0.5302], ["N", 0.6634, 0.1673, 0.5304], ["N", 0.8391, 0.5018, 0.5307], ["N", 0.9994, 0.8404, 0.5298], ["N", 0.9971, 0.3244, 0.5303], ["Ga", 0.167, 0.667, 0.4927], ["Ga", 0.3301, 0.9987, 0.4917], ["Ga", 0.1682, 0.1648, 0.4919], ["Ga", 0.3349, 0.5025, 0.4916], ["Ga", 0.5011, 0.8315, 0.4915], ["Ga", 0.4994, 0.3329, 0.4927], ["Ga", 0.6633, 0.6652, 0.4912], ["Ga", 0.8335, 0.9994, 0.4929], ["Ga", 0.6678, 0.1684, 0.4919], ["Ga", 0.8342, 0.4984, 0.492], ["Ga", 0.0026, 0.837, 0.4918], ["Ga", 0.9984, 0.3321, 0.4919], ["N", 0.0, 0.5, 0.4794], ["N", 0.1667, 0.8333, 0.4794], ["N", 0.0, 0.0, 0.4794], ["N", 0.1667, 0.3333, 0.4794], ["N", 0.3333, 0.6667, 0.4794], ["N", 0.3333, 0.1667, 0.4794], ["N", 0.5, 0.5, 0.4794], ["N", 0.6667, 0.8333, 0.4794], ["N", 0.5, 0.0, 0.4794], ["N", 0.6667, 0.3333, 0.4794], ["N", 0.8333, 0.6667, 0.4794], ["N", 0.8333, 0.1667, 0.4794], ["Ga", 0.0, 0.5, 0.4416], ["Ga", 0.1667, 0.8333, 0.4416], ["Ga", 0.0, 0.0, 0.4416], ["Ga", 0.1667, 0.3333, 0.4416], ["Ga", 0.3333, 0.6667, 0.4416], ["Ga", 0.3333, 0.1667, 0.4416], ["Ga", 0.5, 0.5, 0.4416], ["Ga", 0.6667, 0.8333, 0.4416], ["Ga", 0.5, 0.0, 0.4416], ["Ga", 0.6667, 0.3333, 0.4416], ["Ga", 0.8333, 0.6667, 0.4416], ["Ga", 0.8333, 0.1667, 0.4416], ["N", 0.1667, 0.6667, 0.4292], ["N", 0.3333, 1.0, 0.4292], ["N", 0.1667, 0.1667, 0.4292], ["N", 0.3333, 0.5, 0.4292], ["N", 0.5, 0.8333, 0.4292], ["N", 0.5, 0.3333, 0.4292], ["N", 0.6667, 0.6667, 0.4292], ["N", 0.8333, 1.0, 0.4292], ["N", 0.6667, 0.1667, 0.4292], ["N", 0.8333, 0.5, 0.4292], ["N", 0.0, 0.8333, 0.4292], ["N", 1.0, 0.3333, 0.4292], ["Ga", 0.1667, 0.6667, 0.3914], ["Ga", 0.3333, 1.0, 0.3914], ["Ga", 0.1667, 0.1667, 0.3914], ["Ga", 0.3333, 0.5, 0.3914], ["Ga", 0.5, 0.8333, 0.3914], ["Ga", 0.5, 0.3333, 0.3914], ["Ga", 0.6667, 0.6667, 0.3914], ["Ga", 0.8333, 1.0, 0.3914], ["Ga", 0.6667, 0.1667, 0.3914], ["Ga", 0.8333, 0.5, 0.3914], ["Ga", 0.0, 0.8333, 0.3914], ["Ga", 1.0, 0.3333, 0.3914], ["N", 0.0, 0.5, 0.3791], ["N", 0.1667, 0.8333, 0.3791], ["N", 0.0, 0.0, 0.3791], ["N", 0.1667, 0.3333, 0.3791], ["N", 0.3333, 0.6667, 0.3791], ["N", 0.3333, 0.1667, 0.3791], ["N", 0.5, 0.5, 0.3791], ["N", 0.6667, 0.8333, 0.3791], ["N", 0.5, 0.0, 0.3791], ["N", 0.6667, 0.3333, 0.3791], ["N", 0.8333, 0.6667, 0.3791], ["N", 0.8333, 0.1667, 0.3791], ["Ga", 0.0, 0.5, 0.3413], ["Ga", 0.1667, 0.8333, 0.3413], ["Ga", 0.0, 0.0, 0.3413], ["Ga", 0.1667, 0.3333, 0.3413], ["Ga", 0.3333, 0.6667, 0.3413], ["Ga", 0.3333, 0.1667, 0.3413], ["Ga", 0.5, 0.5, 0.3413], ["Ga", 0.6667, 0.8333, 0.3413], ["Ga", 0.5, 0.0, 0.3413], ["Ga", 0.6667, 0.3333, 0.3413], ["Ga", 0.8333, 0.6667, 0.3413], ["Ga", 0.8333, 0.1667, 0.3413], ["N", 0.1667, 0.6667, 0.3289], ["N", 0.3333, 1.0, 0.3289], ["N", 0.1667, 0.1667, 0.3289], ["N", 0.3333, 0.5, 0.3289], ["N", 0.5, 0.8333, 0.3289], ["N", 0.5, 0.3333, 0.3289], ["N", 0.6667, 0.6667, 0.3289], ["N", 0.8333, 1.0, 0.3289], ["N", 0.6667, 0.1667, 0.3289], ["N", 0.8333, 0.5, 0.3289], ["N", 0.0, 0.8333, 0.3289], ["N", 1.0, 0.3333, 0.3289], ["H", 0.3333, 1.0, 0.3092], ["H", 0.1667, 0.1667, 0.3092], ["H", 0.3333, 0.5, 0.3092], ["H", 0.5, 0.8333, 0.3092], ["H", 0.6667, 0.6667, 0.3092], ["H", 0.6667, 0.1667, 0.3092], ["H", 0.8333, 0.5, 0.3092], ["H", 0.0, 0.8333, 0.3092], ["H", 1.0, 0.3333, 0.3092], ["Ga", 0.993, 0.4964, 0.0], ["Ga", 0.1694, 0.8511, 0.9987], ["Ga", 0.9959, 0.0016, 0.0072], ["Ga", 0.1523, 0.318, 0.0018], ["Ga", 0.3164, 0.6618, 0.9978], ["Ga", 0.3339, 0.1759, 0.9954], ["Ga", 0.5024, 0.5163, 0.9977], ["Ga", 0.6745, 0.8403, 0.9983], ["Ga", 0.5039, 0.9952, 0.9945], ["Ga", 0.6679, 0.3334, 0.0063], ["Ga", 0.834, 0.6637, 0.9987], ["Ga", 0.8595, 0.177, 0.0003], ["N", 0.1577, 0.6737, 0.0116], ["N", 0.3458, 0.0134, 0.0098], ["N", 0.1704, 0.1631, 0.0138], ["N", 0.3242, 0.4945, 0.0105], ["N", 0.4964, 0.8265, 0.0102], ["N", 0.5016, 0.3414, 0.0101], ["N", 0.672, 0.6726, 0.012], ["N", 0.8318, 0.0044, 0.0148], ["N", 0.6757, 0.1665, 0.0094], ["N", 0.8316, 0.5004, 0.014], ["N", 0.9956, 0.8334, 0.0131], ["N", 0.0046, 0.344, 0.0155], ["Ga", 0.1656, 0.6677, 0.0492], ["Ga", 0.3361, 0.0026, 0.0482], ["Ga", 0.169, 0.1675, 0.0511], ["Ga", 0.3321, 0.5002, 0.049], ["Ga", 0.4992, 0.8318, 0.0484], ["Ga", 0.4977, 0.3346, 0.0495], ["Ga", 0.668, 0.668, 0.0493], ["Ga", 0.8311, 0.9997, 0.0516], ["Ga", 0.6672, 0.1636, 0.0494], ["Ga", 0.8351, 0.5019, 0.051], ["Ga", 0.9994, 0.8311, 0.0506], ["Ga", 0.0004, 0.335, 0.0516], ["N", 0.0, 0.5, 0.0625], ["N", 0.1667, 0.8333, 0.0625], ["N", 0.0, 0.0, 0.0625], ["N", 0.1667, 0.3333, 0.0625], ["N", 0.3333, 0.6667, 0.0625], ["N", 0.3333, 0.1667, 0.0625], ["N", 0.5, 0.5, 0.0625], ["N", 0.6667, 0.8333, 0.0625], ["N", 0.5, 0.0, 0.0625], ["N", 0.6667, 0.3333, 0.0625], ["N", 0.8333, 0.6667, 0.0625], ["N", 0.8333, 0.1667, 0.0625], ["Ga", 0.0, 0.5, 0.1003], ["Ga", 0.1667, 0.8333, 0.1003], ["Ga", 0.0, 0.0, 0.1003], ["Ga", 0.1667, 0.3333, 0.1003], ["Ga", 0.3333, 0.6667, 0.1003], ["Ga", 0.3333, 0.1667, 0.1003], ["Ga", 0.5, 0.5, 0.1003], ["Ga", 0.6667, 0.8333, 0.1003], ["Ga", 0.5, 0.0, 0.1003], ["Ga", 0.6667, 0.3333, 0.1003], ["Ga", 0.8333, 0.6667, 0.1003], ["Ga", 0.8333, 0.1667, 0.1003], ["N", 0.1667, 0.6667, 0.1127], ["N", 0.3333, 1.0, 0.1127], ["N", 0.1667, 0.1667, 0.1127], ["N", 0.3333, 0.5, 0.1127], ["N", 0.5, 0.8333, 0.1127], ["N", 0.5, 0.3333, 0.1127], ["N", 0.6667, 0.6667, 0.1127], ["N", 0.8333, 1.0, 0.1127], ["N", 0.6667, 0.1667, 0.1127], ["N", 0.8333, 0.5, 0.1127], ["N", 0.0, 0.8333, 0.1127], ["N", 1.0, 0.3333, 0.1127], ["Ga", 0.1667, 0.6667, 0.1505], ["Ga", 0.3333, 1.0, 0.1505], ["Ga", 0.1667, 0.1667, 0.1505], ["Ga", 0.3333, 0.5, 0.1505], ["Ga", 0.5, 0.8333, 0.1505], ["Ga", 0.5, 0.3333, 0.1505], ["Ga", 0.6667, 0.6667, 0.1505], ["Ga", 0.8333, 1.0, 0.1505], ["Ga", 0.6667, 0.1667, 0.1505], ["Ga", 0.8333, 0.5, 0.1505], ["Ga", 0.0, 0.8333, 0.1505], ["Ga", 1.0, 0.3333, 0.1505], ["N", 0.0, 0.5, 0.1629], ["N", 0.1667, 0.8333, 0.1629], ["N", 0.0, 0.0, 0.1629], ["N", 0.1667, 0.3333, 0.1629], ["N", 0.3333, 0.6667, 0.1629], ["N", 0.3333, 0.1667, 0.1629], ["N", 0.5, 0.5, 0.1629], ["N", 0.6667, 0.8333, 0.1629], ["N", 0.5, 0.0, 0.1629], ["N", 0.6667, 0.3333, 0.1629], ["N", 0.8333, 0.6667, 0.1629], ["N", 0.8333, 0.1667, 0.1629], ["Ga", 0.0, 0.5, 0.2007], ["Ga", 0.1667, 0.8333, 0.2007], ["Ga", 0.0, 0.0, 0.2007], ["Ga", 0.1667, 0.3333, 0.2007], ["Ga", 0.3333, 0.6667, 0.2007], ["Ga", 0.3333, 0.1667, 0.2007], ["Ga", 0.5, 0.5, 0.2007], ["Ga", 0.6667, 0.8333, 0.2007], ["Ga", 0.5, 0.0, 0.2007], ["Ga", 0.6667, 0.3333, 0.2007], ["Ga", 0.8333, 0.6667, 0.2007], ["Ga", 0.8333, 0.1667, 0.2007], ["N", 0.1667, 0.6667, 0.213], ["N", 0.3333, 1.0, 0.213], ["N", 0.1667, 0.1667, 0.213], ["N", 0.3333, 0.5, 0.213], ["N", 0.5, 0.8333, 0.213], ["N", 0.5, 0.3333, 0.213], ["N", 0.6667, 0.6667, 0.213], ["N", 0.8333, 1.0, 0.213], ["N", 0.6667, 0.1667, 0.213], ["N", 0.8333, 0.5, 0.213], ["N", 0.0, 0.8333, 0.213], ["N", 1.0, 0.3333, 0.213], ["H", 0.3333, 1.0, 0.2327], ["H", 0.1667, 0.1667, 0.2327], ["H", 0.3333, 0.5, 0.2327], ["H", 0.5, 0.8333, 0.2327], ["H", 0.6667, 0.6667, 0.2327], ["H", 0.6667, 0.1667, 0.2327], ["H", 0.8333, 0.5, 0.2327], ["H", 0.0, 0.8333, 0.2327], ["H", 1.0, 0.3333, 0.2327], ["Sr", 0.5695, 0.9886, 0.8789], ["O", 0.9838, 0.866, 0.909], ["O", 0.2832, 0.5564, 0.631], ["Ca", 0.061, 0.0899, 0.6576], ["Ca", 0.0711, 0.6806, 0.9491], ["Ca", 0.7235, 0.1428, 0.7885], ["O", 0.5479, 0.9767, 0.8114], ["O", 0.2744, 0.1869, 0.6336], ["Ca", 0.3817, 0.7671, 0.6553], ["O", 0.9565, 0.5534, 0.632], ["O", 0.9104, 0.3747, 0.7865], ["O", 0.2518, 0.279, 0.7506], ["Ca", 0.5238, 0.0958, 0.7246], ["Ca", 0.8121, 0.5051, 0.7744], ["O", 0.8233, 0.3261, 0.681], ["O", 0.8106, 0.9066, 0.6926], ["O", 0.603, 0.2016, 0.6334], ["Ca", 0.3363, 0.8994, 0.8297], ["Sr", 0.5702, 0.3028, 0.8826], ["O", 0.3121, 0.2321, 0.9626], ["O", 0.221, 0.9975, 0.804], ["Sr", 0.0759, 0.0496, 0.9455], ["O", 0.1111, 0.7798, 0.858], ["O", 0.9492, 0.6724, 0.743], ["Ca", 0.2451, 0.829, 0.7085], ["O", 0.6253, 0.017, 0.7523], ["O", 0.0928, 0.0746, 0.856], ["Ca", 0.4694, 0.7438, 0.944], ["Ca", 0.0114, 0.2109, 0.8362], ["Ca", 0.0468, 0.7597, 0.6546], ["O", 0.0995, 0.7913, 0.5782], ["Sr", 0.538, 0.638, 0.8806], ["O", 0.2617, 0.8587, 0.6347], ["Sr", 0.2018, 0.6284, 0.8815], ["O", 0.0106, 0.2006, 0.9755], ["O", 0.8491, 0.6293, 0.9645], ["Ca", 0.4763, 0.326, 0.6037], ["Ca", 0.7358, 0.4221, 0.6512], ["Ca", 0.0072, 0.8762, 0.828], ["O", 0.7998, 0.1438, 0.5789], ["Sr", 0.7294, 0.7394, 0.656], ["O", 0.9906, 0.5379, 0.9113], ["Ca", 0.4664, 0.8174, 0.7778], ["Sr", 0.441, 0.4893, 0.7714], ["Ca", 0.7372, 0.0548, 0.9376], ["O", 0.5145, 0.2665, 0.704], ["O", 0.7015, 0.2239, 0.9096], ["O", 0.9671, 0.1615, 0.9173], ["O", 0.7842, 0.7742, 0.8534], ["Sr", 0.2708, 0.1816, 0.711], ["O", 0.8392, 0.6323, 0.6812], ["O", 0.4006, 0.078, 0.8661], ["Sr", 0.3246, 0.2256, 0.8337], ["Sr", 0.1144, 0.4027, 0.9418], ["Sr", 0.8696, 0.5811, 0.5936], ["O", 0.5705, 0.3698, 0.7806], ["O", 0.3629, 0.7184, 0.5771], ["Ca", 0.1817, 0.9729, 0.8812], ["O", 0.4193, 0.7503, 0.8582], ["O", 0.5211, 0.5802, 0.9642], ["O", 0.6462, 0.4987, 0.9131], ["Sr", 0.7706, 0.45, 0.7107], ["Sr", 0.0572, 0.2552, 0.7765], ["Sr", 0.8927, 0.6614, 0.8822], ["O", 0.5261, 0.4417, 0.8525], ["Ca", 0.3285, 0.5812, 0.8247], ["Sr", 0.7229, 0.0943, 0.6613], ["Ca", 0.1324, 0.8085, 0.7734], ["Ca", 0.1898, 0.6726, 0.6043], ["O", 0.2315, 0.3531, 0.8096], ["O", 0.744, 0.8913, 0.9655], ["O", 0.2042, 0.3193, 0.6834], ["O", 0.476, 0.945, 0.6911], ["O", 0.6034, 0.8476, 0.6359], ["Ca", 0.3517, 0.1561, 0.7724], ["Ca", 0.168, 0.9927, 0.6037], ["Sr", 0.2426, 0.4918, 0.7167], ["O", 0.533, 0.9787, 0.9606], ["O", 0.0779, 0.4459, 0.8511], ["O", 0.2615, 0.6426, 0.9636], ["Ca", 0.6021, 0.138, 0.5943], ["O", 0.4409, 0.4632, 0.5773], ["O", 0.4327, 0.6615, 0.7422], ["O", 0.1453, 0.9432, 0.6881], ["O", 0.9618, 0.8838, 0.6329], ["O", 0.376, 0.1252, 0.5779], ["O", 0.5412, 0.6803, 0.8045], ["O", 0.9473, 0.1861, 0.6358], ["O", 0.1456, 0.8895, 0.9656], ["Ca", 0.0124, 0.2874, 0.5972], ["O", 0.3437, 0.5389, 0.9145], ["O", 0.8006, 0.0888, 0.8602], ["O", 0.5781, 0.5025, 0.6347], ["O", 0.9504, 0.4425, 0.9661], ["O", 0.6853, 0.7846, 0.5766], ["Ca", 0.6944, 0.9054, 0.827], ["Sr", 0.3911, 0.0828, 0.6585], ["Ca", 0.8837, 0.9752, 0.8847], ["Ca", 0.4895, 0.6561, 0.6025], ["Ca", 0.6714, 0.5928, 0.8229], ["Sr", 0.6135, 0.8612, 0.7187], ["O", 0.9012, 0.6559, 0.8073], ["Ca", 0.3469, 0.4055, 0.6489], ["Sr", 0.9152, 0.2962, 0.8875], ["O", 0.8826, 0.0709, 0.8034], ["Sr", 0.8232, 0.9617, 0.6061], ["Sr", 0.7541, 0.7296, 0.9373], ["O", 0.6468, 0.8605, 0.9096], ["O", 0.2416, 0.708, 0.7999], ["O", 0.0207, 0.4817, 0.5785], ["Ca", 0.4357, 0.4191, 0.9355], ["Ca", 0.933, 0.8119, 0.7094], ["O", 0.303, 0.9788, 0.7444], ["Ca", 0.786, 0.4224, 0.9363], ["Ca", 0.0279, 0.5476, 0.8174], ["O", 0.6727, 0.3566, 0.5788], ["O", 0.2091, 0.6378, 0.6878], ["Sr", 0.0524, 0.431, 0.6599], ["O", 0.0368, 0.0722, 0.5783]]}, "definitions": "The barrier for holes is the channel's valence edge less the insulator's, and that for electrons is the insulator's conduction edge less the channel's. By our own rule, the glass's valence edge passes over one filled level for every 20 anions, which in oxides usually puts it 0.2 to 0.7 eV under the highest, and with nitrogen can put it further. Its conduction edge passes over up to as many empty levels that are spread over fewer than ten atoms.", "notes_on_the_results": {"caveats": ["Half or more of this design's stacks partly crystallised, so its mean barriers aren't those of a wholly amorphous insulator."]}, "run_times": ["r²SCAN and HSE06 on the channel's crystal (4 atoms): 11 s on 16 vCPUs (Intel Xeon).", "melt, quench and vibrations of the glass with PET-MAD, 6 runs (110 atoms): 2,472 to 2,746 s each on 4 vCPUs (AMD EPYC).", "r²SCAN relaxation of the glass in the DFT code, 6 runs (110 atoms): 122 to 479 s each on 16 vCPUs (AMD EPYC, Intel Xeon).", "levels of the glass in the DFT code, once with HSE06 and twice with dielectric-dependent PBE0, 6 runs (110 atoms): 373 to 615 s each on 16 vCPUs (AMD EPYC, Intel Xeon).", "melt and quench of the insulator on the channel with PET-MAD, 10 runs (287 atoms): 620 to 2,067 s each on 16 vCPUs (AMD EPYC, Intel Xeon).", "r²SCAN relaxation of the stack in the DFT code, 10 runs (377 atoms): 573 to 1,447 s each on 16 vCPUs (AMD EPYC, Intel Xeon)."]}